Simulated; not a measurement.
{"formula": "Sr3TeS2", "space_group": "Immm", "property": "point defect", "of": {"defect": "F on S's site"}, "method": {"name": "HSE06 supercell at one k-point, with the atoms held where r²SCAN+rVV10 left them after a search in PBEsol, and corrected for its size", "program": "VASP 6.6.1, with our DFT code for the band gap and the permittivities, and pydefect 0.10.1 for the correction"}, "notes": ["Charges from +1 to −1 were calculated, in a supercell of 48 atoms whose images lie 10.8 Å apart. There, at one mean-value k-point, away from Γ, VASP relaxed ten defect structures with PBEsol, and then, with r²SCAN+rVV10, the best at each charge that the defect held. A relaxation stops, often at its first step in the second functional, once it is predicted to gain under 4 meV more in the first or 8 meV in the second, and that gain is counted. One that runs out of steps may have up to 50 meV left. The size correction (after Kumagai and Oba) uses a static permittivity of 10.6 to 14.2 by axis.", "Only the nearest neighbours are listed, so longer bonds may be left out.", "The remaining notes are on the crystal's structure and ground state.", "The gap in r²SCAN+rVV10 is typically 20 to 30% too narrow, by our tests.", "With spin–orbit coupling a gap in r²SCAN+rVV10 is usually too narrow, so it needn't be nearer the real one than the gap without."], "caution": "Some of these results are doubtful; see the notes after them.", "values": {"host_band_gap_eV": 2.65, "stable_charges": [1, 0], "transition_levels": [{"charges": "+1/0", "above_valence_band_eV": 2.61, "below_conduction_band_eV": 0.04, "kind": "shallow donor"}]}, "structure": {"cell": {"a": 4.384, "b": 6.296, "c": 13.246}, "sites": [["Sr", "2a", 0, 0, 0], ["Sr", "4i", 0, 0, 0.3176], ["Te", "2d", 0.5, 0, 0.5], ["S", "4j", 0.5, 0, 0.165]], "relaxed_in": "r²SCAN+rVV10", "starting_structure": "a calculated one from the Alexandria database"}, "ground_state": {"method": "r²SCAN+rVV10", "program": "our DFT code", "energy_above_hull_meV_per_atom": 55, "magnetic_order": "none"}, "notes_on_the_results": {"notes": ["VASP then ran HSE06 on two of the defect's structures and on the perfect cell, with the atoms held. Those are the states that were stable in r²SCAN or might become so, and the hybrid hasn't tested any other charge. The valence-band top is the perfect cell's highest level, moved by r²SCAN's step from its k-point to the true top, and the gap of 2.6 eV is HSE06's by our DFT code. These values leave out spin–orbit coupling, which narrows the ground state's gap by 0.10 eV.", "As the Fermi level rises through the gap, the defect's charge goes from +1 to 0. (+1/0) is shallow: no deeper state of its electron was found, and a hydrogen-like model with a calculated band mass of 0.4 free-electron masses binds it by roughly 0.039 eV. No negative state was found to be stable in the gap.", "Counting from the valence-band top, the study from r²SCAN+rVV10's energies, in the same gap, has (+1/0) shallow, about 0.039 eV from the conduction-band bottom by a hydrogen-like model.", "At a charge of +1, it has 3 Sr at 2.46 to 3.22 Å, where S had 6 Sr at 2.98 to 3.16 Å (of which 3 Sr are now 3.47 to 3.85 Å away), and lies 0.7 Å off the site.", "In HSE06 some of the charge is in a band at a charge of 0, so that state is left out.", "At a charge of −1 the extra electrons spread widely from each of the search's usual starting structures that settled in PBEsol, whose conduction band lies too low. So four distorted starting structures were relaxed again at a k-point where that band lies 0.73 eV higher. None gave a settled structure with those electrons localised in the gap. A DX centre isn't ruled out.", "These further numbers aren't settled. A state at a charge of 0 isn't counted, since some of the charge is in a band. If it is counted, then by HSE06's own states, at +1 and 0, (+1/0) lies 0.08 eV below the conduction-band bottom. The energy of so spread an electron depends on the cell. At its one k-point, the perfect crystal's lowest empty level lies 0.20 eV above the conduction-band bottom, and the electron gains up to 0.09 eV by exchange with itself.", "A shallow level's depth isn't the hybrid's own, since the model takes its mass and permittivity from the study in r²SCAN. HSE06 often makes so wide a gap too narrow, by a few tenths of an eV or, in the widest, by over 2 eV, so levels may lie further from one edge or both than is given, and one just inside the true gap may be missed."], "on_the_method": {"known_error": "Twenty donors' levels were 0.13 eV from measured ones on average, but the eight deeper than 0.1 eV were 0.3 off and the worst 1.2."}}, "run_times": {"this_property": ["Our DFT code, r²SCAN single point, 2 runs (6 atoms): 6 s (48 k-points) and 10 s (192 k-points) on 4 vCPUs (AMD EPYC).", "Our DFT code, r²SCAN single point with band energies, 3 runs (6 atoms): from 8 s (48 k-points, bands at 24 k-points) to 13 s (48 k-points, bands at 78 k-points) on 4 vCPUs, summing to 31 s.", "Our DFT code, HSE06 single point with band energies (6 atoms, 48 k-points, bands at 2 k-points): 45 s on 16 vCPUs (Intel Xeon).", "Our DFT code, r²SCAN DFPT Γ-point phonons, permittivity and Born charges with their ground state (6 atoms, 72 k-points, further k-points of its own for the field's response): 37 s on 16 vCPUs (Intel Xeon).", "pydefect, finite-size charge corrections, 10 runs: 2 to 3 s each on 4 vCPUs, summing to 22 s.", "Its runs, timed or not, include those on the perfect crystal, and the semilocal search for the defect's structures."]}}